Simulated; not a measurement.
{"formula": "Fr2SnI6", "space_group": "Fm-3m", "property": "refractive index and optical absorption", "method": {"name": "r²SCAN+rVV10 by independent particles, moved to HSE06's gap, without excitons, local fields, phonons or spin–orbit coupling", "program": "dft", "known_error": "In our tests on 54 crystals with direct gaps over 1.2 eV, it missed the refractive index measured below the gap by 3% on average, while Abbe numbers were about a quarter too high, and absorption near the edge was often only half the measured."}, "notes": ["The onsets share the error of HSE06's gap. In our tests on 31 oxides and halides of Zn, Cd, Ga, In, Ge, Sn or Sb, HSE06's gap was nearly always narrower than the measured one, by 0.55 eV on average.", "The remaining notes are on the crystal's structure and ground state.", "Nearly all the compounds of Fr from which the hull is built are copies of like elements' compounds, so a missing competing phase is likelier than usual."], "caution": "Some of these results are doubtful; see the notes after them.", "values": {"refractive_index_at_long_wavelengths": 2.19, "electronic_permittivity": 4.81, "refractive_index_at_589_nm": 2.21, "abbe_number": null, "onset_of_direct_absorption_at_1_per_μm_eV": 1.26, "onset_above_band_gap_eV": 0.43, "onset_of_direct_absorption_at_10_per_μm_eV": 4.41, "direct_absorption_at_589_nm_per_μm": 6.8, "efficiency_of_an_ideal_solar_cell_0.5_μm_thick_by_direct_absorption_percent": 18.4}, "structure": {"cell": {"a": 11.686}, "sites": [["Fr", "8c", 0.25, 0.25, 0.25], ["Sn", "4a", 0, 0, 0], ["I", "24e", 0.2463, 0, 0]], "relaxed_in": "r²SCAN+rVV10", "starting_structure": "a guess, made by putting other elements into another crystal's structure, with its cell estimated from like compounds, by learned potentials and a fit to DFT's volumes"}, "ground_state": {"method": "r²SCAN+rVV10", "program": "dft", "energy_above_hull_meV_per_atom": 0, "magnetic_order": "none"}, "notes_on_the_results": {"notes": ["Every transition is moved up by 0.52 eV, which makes the least direct gap 0.83 eV, as in HSE06. That is also its band gap.", "The transition across r²SCAN+rVV10's least direct gap, at Γ, is forbidden or nearly so: its Kane energy 2|p|²/m is under 0.01 eV. The first transition at that point whose mean Kane energy is 1 eV or more lies 0.41 eV higher.", "Direct absorption that is under 1 per μm, but can still matter in a thick piece, begins at the least direct gap of 0.83 eV.", "Up to 8 eV, the mean ε₂, smoothed by 0.1 eV, has peaks of 1.5 at 2.2 eV, 4.6 at 5.0 eV and 7.2 at 7.4 eV.", "Light of 589 nm lies above the direct gap, so the index there is the real part of a complex one, which we haven't tested and which can change fast with the wavelength. The index doesn't rise from 656 nm to 486, where it is 2.22 and 2.03, so it has no Abbe number.", "Sunlight (AM1.5G) offers 52.7 mA/cm² above the band gap of 0.83 eV, of which a film 500 nm thick on a mirror, with no reflection at its front, absorbs 37.0. With only the radiative loss of a perfect absorber with that gap, a film's efficiency would be 18.4%. That is as uncertain as the absorption near the edge.", "The shift exceeds the gap that it corrects, so the strength of the absorption near the edge is uncertain. If p, d or f levels of I form a band edge, spin–orbit coupling mixes them, which can brighten a weak or forbidden transition, though not one that parity forbids.", "Spin–orbit coupling, which is left out, narrows the least direct gap by 0.15 eV, and may move the onsets by as much.", "The remaining notes are on the crystal's structure and ground state.", "In r²SCAN+rVV10, a gap as narrow as this crystal's is often half the real one, or less."]}, "run_times": {"this_property": ["HSE06 single point with band energies (9 atoms, 3×3×3 k-mesh, bands at 3 k-points): 20 s on 32 vCPUs (Intel Xeon).", "r²SCAN+rVV10 single point with independent-particle optics, 2 runs (9 atoms, 5×5×5 k-mesh): 43 s (1 k-point for the optics, 14 empty bands) and 5.4 min (66 empty bands, k·p interpolation between the k-points) on 4 vCPUs (Intel Xeon).", "Together these used 35 vCPU-minutes."]}}